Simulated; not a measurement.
{"material": "amorphous Sb₄₈Te₂₉Se₂₃", "nominal_atomic_percent": {"Sb": 48.0, "Se": 23.0, "Te": 29.0}, "how_its_cells_were_made": "A learned potential (a NEP) cooled 6 melts of about 100 atoms (starting temperature 1200 K) at 0.7 to 2.1 K/ps, under 0.3 GPa, and another, PET-MAD, annealed them. VASP, in r²SCAN+rVV10 without spin, then relaxed each glass's atoms and volume at 0 K. The melts were cooled under a load, which was chosen to bring six trial glasses near their measured densities. So fast a quench leaves more disorder than a real glass has, and the composition may really crystallise or unmix.", "cell": "Number 4 of 6. One cell's values scatter about the glass's.", "atoms_in_the_cell": {"Sb": 48, "Se": 23, "Te": 29}, "structure": {"method": "A learned potential's quench, last relaxed in r²SCAN+rVV10 by our DFT code.", "cubic_cell_side_angstrom": 14.868, "positions_angstrom": {"Sb": [[12.61, 6.79, 10.93], [4.08, 14.66, 2.1], [8.92, 1.03, 14.49], [8.56, 7.4, 10.93], [1.55, 14.48, 5.43], [7.4, 2.25, 5.96], [11.21, 7.95, 14.53], [0.31, 6.92, 7.82], [8.9, 11.7, 12.49], [10.44, 11.28, 8.59], [7.69, 13.24, 2.2], [6.92, 8.22, 4.52], [13.05, 2.39, 12.11], [2.96, 4.18, 1.24], [2.63, 5.5, 10.72], [11.44, 12.0, 1.86], [1.28, 11.09, 2.58], [13.31, 14.07, 8.36], [4.94, 12.28, 13.93], [0.88, 10.87, 13.53], [4.18, 1.9, 8.99], [7.94, 7.01, 2.06], [1.96, 6.63, 13.3], [14.28, 14.59, 0.53], [11.9, 3.48, 7.98], [6.21, 13.41, 5.74], [10.34, 4.06, 12.8], [10.06, 7.22, 6.94], [8.64, 0.38, 10.67], [3.14, 8.81, 2.12], [14.78, 4.14, 4.19], [14.8, 10.74, 9.44], [7.03, 4.29, 2.37], [2.23, 1.61, 3.38], [6.22, 9.72, 14.48], [4.2, 2.89, 5.08], [3.28, 9.18, 14.03], [12.18, 1.0, 4.34], [1.73, 7.39, 5.31], [8.83, 5.27, 5.16], [4.54, 5.22, 3.41], [4.9, 7.13, 9.98], [6.39, 4.26, 14.35], [4.03, 12.9, 8.97], [13.01, 7.99, 3.43], [2.05, 1.21, 12.31], [4.18, 11.04, 11.37], [5.41, 5.97, 7.34]], "Se": [[12.6, 5.81, 13.46], [10.23, 14.45, 12.66], [10.77, 2.73, 0.19], [1.76, 12.26, 11.55], [10.37, 5.62, 10.02], [4.43, 6.01, 14.76], [5.89, 11.63, 7.65], [3.84, 0.14, 6.73], [6.43, 0.53, 3.18], [7.73, 0.08, 7.27], [6.65, 5.63, 11.16], [9.99, 2.95, 5.61], [10.02, 14.4, 1.94], [8.26, 12.17, 4.47], [7.1, 13.47, 13.26], [8.0, 2.53, 12.37], [0.41, 12.45, 7.53], [5.26, 14.73, 10.35], [12.99, 2.94, 2.77], [8.47, 12.5, 9.85], [12.56, 12.8, 14.54], [1.66, 13.34, 0.38], [6.95, 9.85, 11.92]], "Te": [[7.16, 3.84, 8.31], [14.03, 3.97, 9.92], [13.06, 8.83, 8.09], [13.14, 5.71, 5.93], [3.12, 12.37, 4.34], [14.76, 6.17, 2.15], [12.34, 12.26, 10.46], [1.53, 1.09, 9.56], [13.85, 1.8, 6.53], [4.36, 1.97, 0.11], [0.39, 8.53, 11.74], [11.3, 13.06, 6.6], [7.72, 8.19, 8.24], [11.37, 9.24, 12.06], [9.24, 10.48, 0.62], [2.81, 4.42, 7.05], [3.79, 8.91, 6.5], [10.39, 5.85, 2.87], [4.19, 3.34, 11.59], [14.28, 14.7, 12.2], [0.55, 3.33, 13.53], [8.71, 6.13, 13.96], [13.91, 13.72, 3.45], [11.21, 1.23, 9.69], [2.38, 9.0, 8.98], [13.38, 9.52, 1.04], [0.09, 9.73, 4.88], [5.55, 10.18, 2.84], [9.57, 9.26, 5.04]]}}, "density": {"method": "The volume that VASP's r²SCAN+rVV10 gave after the learned potential's quench.", "known_error": "It was about 4% under the measured density in 32 chalcogenide glasses and films.", "g_per_cm3": 5.74}, "thermal_conductivity": {"method": "Calculated by the harmonic theory of Allen and Feldman, in r²SCAN+rVV10 without spin, by our plane-wave PAW DFT code. That relaxed the cell's atoms again at its volume, to 0.003 eV/Å, and found its force constants by perturbation theory, at 300 eV and Γ. They were interpolated to 4×4×4 wavevectors, with the long-ranged forces of the Born charges. A mode's diffusivity sums its couplings to the others by the heat flux, and we gave that sum's delta function a Gaussian's standard deviation of 0.29 meV, which is four spacings of the lower half of the modes. The modes have Bose–Einstein statistics, and the structure is frozen at every temperature. Anharmonicity, the long free paths of sound waves, any electrons' heat and a film's interfaces are left out.", "known_error": "It usually reads low, and it failed its check on changes. For about 35 chalcogenide glasses and films at room temperature, it gave a median of about 0.75 of the measured value, and 0.6 to 1.15 for eight in ten. Most bulk selenides read about 0.7, as did Ge₂Sb₂Te₅, the best-measured film, while one laboratory's films and two Te-rich glasses mostly read high. It followed the changes among bulk Ge–Ga–Se glasses, but among like tellurides it did worse than assuming none. Other temperatures are unchecked, and many such glasses soften or crystallise below 600 K.", "at_300_k_w_per_m_k": 0.184, "along_x_y_and_z_at_300_k_w_per_m_k": [0.184, 0.192, 0.176], "by_temperature_w_per_m_k": {"100 K": 0.169, "150 K": 0.178, "200 K": 0.181, "250 K": 0.183, "300 K": 0.184, "400 K": 0.185, "500 K": 0.185, "600 K": 0.186}}, "dielectric_response": {"method": "Perturbation theory in r²SCAN+rVV10 by our DFT code, on one shifted k-point, with the ions' part from the harmonic modes at Γ. One soft mode can dominate that part in a cell.", "known_error": "These weren't checked against measurements, and defect levels in a quenched cell's gap can inflate them. In 99 chalcogenide cells the electronic constant was a median 6% above that of a method in VASP, and the static one 9%. In this cell, the program warned that the k-points may be too few for this response.", "electronic_dielectric_constant": 18.8, "static_dielectric_constant": 56.6, "mean_born_charges_e": {"Sb": 2.79, "Se": -2.82, "Te": -2.37}}, "notes_on_the_results": {"remarks": ["1 of the 6 melts showed Bragg peaks at first, and ended amorphous only when cooled again, faster."]}, "run_times": ["r²SCAN+rVV10 relaxation, perturbation theory with a field and Allen–Feldman sums in our DFT code (100 atoms): 3,089 s on 16 vCPUs (AMD EPYC)."]}